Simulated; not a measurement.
{"formula": "Ti5RhGa6", "space_group": "Immm", "property": "optical response and colour of a metal", "method": {"name": "r²SCAN", "program": "dft", "known_error": "In our tests on 21 metals, its reflectance near 633 nm missed the measured one by 4 percentage points in the median, but by 19 to 28 in copper, TiN and AuAl₂, and in an earlier test by 38 in VN."}, "notes": ["The spectrum is that of independent particles, without local fields or spin–orbit coupling. The free electrons' damping isn't calculated, but taken as 0.1 eV. The transitions between bands are smeared by 0.1 eV, and their lifetimes, which would smooth peaks and dips, are left out.", "A reflectance is a flat surface's at normal incidence, and the colour is that of its mirror reflection in daylight. They and ε are means over polarisations. The film is free-standing and has that mean ε, and the sunlight is AM1.5G. The sphere is far smaller than the wavelength, and a value for a range is a mean over photon energy.", "The lowest plasmon is taken as the first energy at which ε₁ rises through zero with an ε₂ under 2, or under 5 if that zero is sharp. The strongest peak of energy loss can lie far higher. Over 8 eV ε₁ often grazes zero, so the plasmon can be many eV wide, and another zero could have counted. Its energy hasn't been tested against measurement."], "values": {"unscreened_plasma_energy_of_free_electrons_eV": 3.01, "least_unscreened_plasma_energy_over_polarisations_eV": 2.76, "polarisation_of_plasmon_and_onset": "along a", "lowest_plasmon_eV": 16.24, "interband_onset_eV": null, "reflectance_percent": {"450 nm": 46, "550 nm": 51, "633 nm": 55, "650 nm": 55}, "permittivity_at_633_nm": {"ε1": -1.0, "ε2": 20}, "interband_ε2": {"0.5 eV": 72, "0.75 eV": 48, "1 eV": 43, "1.25 eV": 28, "1.5 eV": 27, "2 eV": 19, "3 eV": 12, "5 eV": 12}, "plasmonic_quality_−ε1/ε2_at_633_nm": 0.05, "colour_CIELAB": {"L*": 77, "a*": 0, "b*": 5, "C*": 5}, "sunlight_absorbed_by_an_opaque_piece_percent": 43, "daylight_through_a_10_nm_film_percent": 25, "width_of_hyperbolic_range_eV": 0.0, "absorption_of_a_small_sphere_in_water_um2_per_um3": {"400 to 700 nm": 16, "700 to 1350 nm": 5.0}, "mean_interband_ε2_from_800_to_2500_nm": 41}, "structure": {"cell": {"a": 3.951, "b": 7.684, "c": 12.027}, "sites": [["Ti", "2a", 0, 0, 0], ["Ti", "4i", 0, 0, 0.3323], ["Ti", "4j", 0.5, 0, 0.1613], ["Rh", "2d", 0.5, 0, 0.5], ["Ga", "4h", 0, 0.2414, 0.5], ["Ga", "8l", 0, 0.2546, 0.1665]], "relaxed_in": "r²SCAN", "starting_structure": "a calculated one from the Alexandria database"}, "ground_state": {"method": "r²SCAN", "program": "dft", "energy_above_hull_meV_per_atom": 94, "magnetic_order": "none"}, "notes_on_the_results": {"notes": ["The free electrons' plasma energy is 3.01 eV (3.4 along a, 2.8 along b and 2.8 along c). The plasmon is given for light polarised along a, where the crystal conducts best. That polarisation's ε₁ first rises through zero at 1.66 eV, but with an ε₂ of 22 that is too damped to count as a plasmon. The lowest zero that is sharp, or has little loss, is the plasmon at 16.24 eV.", "For light polarised along a, the ε₂ of the transitions between bands is already over 1 at 0.3 eV, the lowest energy that is looked at, so no onset is given. A clear window, in which it stays under 1 just above the plasmon, is looked for only where the plasmon lies under 5 eV.", "At 633 nm, by axis, ε is 0.73 + 19i along a, −1.4 + 21i along b and −2.4 + 19i along c. Depending on the polarisation, it reflects 52% along a, 56% along b and 56% along c, a contrast of 3 points by the unrounded values.", "The absorption of a small sphere of it in water has no strong, clear peak between 0.5 and 5 eV, but rises to 40 μm² per μm³ by 5 eV. The sphere's plasmon needs ε₁ near −3.5 and a small ε₂.", "From 1.27 eV to 2.63 eV, ε₁ is negative for one polarisation and positive for another, and that is the widest of several such stretches. But to count as hyperbolic it has to be larger in size than ε₂ in both, and no such range is 0.05 eV wide. Within that stretch it comes nearest at 1.54 eV, where ε is −0.77 + 23i along a, 3.5 + 26i along b and −4.2 + 30i along c."]}, "run_times": {"this_property": ["r²SCAN single point with independent-particle optics (12 atoms, 324 k-points, 162-point k-mesh for the optics, 166 bands, k·p interpolation between the k-points): 2.2 min on 4 vCPUs (Intel Xeon)."]}}